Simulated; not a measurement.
{"formula": "MnInZrSe3", "space_group": "Cmcm", "property": "relaxed structure and formation energy", "method": {"name": "r²SCAN", "program": "dft", "known_error": "On magnetic metals in our tests, it missed measured formation enthalpies by 0.08 eV per atom and volumes by 2% on average. Its competing phases and elements may have used any of our builds. Put on one zero, their energies agreed within 0.13 meV per atom in nine of ten, but about one magnetic run in fifty ended in another state."}, "notes": ["A learned potential took the relaxation's first steps, and DFT finished it. No distortion of lower symmetry was looked for, except any that an order of spins or orbitals brings, so the crystal may be unstable against one.", "The hull is built from a list of measured and predicted phases of these elements, in the same method. Most of those were relaxed by a learned potential and then loosely by DFT, which in a few left the potential's cell as it was.", "In our tests the cohesive energies of 22 transition metals missed by 0.4 eV per atom on average, and a compound carries its elements' errors in proportion.", "The states at the Fermi level are averaged over about 0.1 eV.", "A label such as Se1 counts that element's sites, in the structure's order.", "Our list of phases has no other structure of this formula, so none was compared.", "Without a U, r²SCAN can turn an insulating sulfide or selenide with moments into a metal, as r²SCAN did GaV₄S₈ in our tests, though most such metals had no gap in HSE06 either.", "r²SCAN can give a metal moments that are too large, or that the real one lacks, and can choose the wrong order."], "caution": "Some of these results are doubtful; see the notes after them.", "structure": {"cell": {"a": 3.897, "b": 14.374, "c": 10.391}, "sites": [["Mn", "4c", 0, 0.4501, 0.25], ["In", "4c", 0, 0.7435, 0.25], ["Zr", "4a", 0, 0, 0], ["Se", "4c", 0, 0.0623, 0.25], ["Se", "8f", 0, 0.3683, 0.0413]], "relaxed_in": "r²SCAN", "before_relaxation": {"source": "a calculated one from the Alexandria database", "space_group": "Cmcm", "cell": {"a": 3.866, "b": 14.633, "c": 10.293}, "sites": [["Mn", "4c", 0, 0.457, 0.25], ["In", "4c", 0, 0.7531, 0.25], ["Zr", "4a", 0, 0, 0], ["Se", "4c", 0, 0.0671, 0.25], ["Se", "8f", 0, 0.3693, 0.0452]]}}, "values": {"formation_energy_eV_per_atom": -1.025, "energy_above_hull_meV_per_atom": 77, "cohesive_energy_eV_per_atom": 4.18, "band_gap_eV": 0.0, "states_at_fermi_level_per_eV_per_atom": 0.33, "unenhanced_sommerfeld_coefficient_mJ_per_K2_per_mol_of_atoms": 0.78, "density_g_per_cm3": 5.68, "volume_Å3_per_atom": 24.25, "magnetic_order": "antiferromagnetic", "kind_of_order_is_decided_in_this_method": false, "net_moment_μB_per_formula_unit": 0.0, "dimensions_of_bonding": 3, "is_polar": false, "nearest_neighbours_Å": {"Mn–Se": 2.47, "Zr–Se": 2.75, "In–Se": 3.25}, "neighbours": {"Mn": "4 Se (2 at 2.47 and 2 at 2.53 Å), 4 Zr at 3.33 Å and 2 In at 3.55 Å [MnSe₄ tetrahedron, angles 101 to 123°]", "In": "8 Se (2 at 3.25, 4 at 3.42 and 2 at 3.43 Å) and 2 Mn at 3.55 Å", "Zr": "6 Se at 2.75 Å and 4 Mn at 3.33 Å [ZrSe₆ octahedron, angles 86 to 94°]", "Se1": "2 Mn at 2.53 Å, 2 Zr at 2.75 Å and 2 In at 3.25 Å", "Se2": "1 Mn at 2.47 Å, 2 Zr at 2.75 Å and 3 In (2 at 3.42 and 1 at 3.43 Å)"}, "shortest_distances_of_other_pairs_Å": {"Mn–Mn": 3.9, "In–In": 3.9, "Zr–Zr": 3.9}, "lowest_mixture_of_other_formulas": [{"formula": "ZrSe2", "space_group": "P-3m1", "share_of_atoms": 0.5, "formation_energy_eV_per_atom": -1.577, "structure_is_from": "the Materials Project"}, {"formula": "MnSe", "space_group": "F-43m", "share_of_atoms": 0.333, "formation_energy_eV_per_atom": -0.94, "structure_is_from": "the Materials Project"}, {"formula": "In", "share_of_atoms": 0.167}], "energy_above_that_mixture_meV_per_atom": 77}, "notes_on_the_results": {"notes": ["Through its 4 Se, Mn shares edges with 3 In and 4 Zr, and corners with 2 Mn (Mn–Se–Mn 101°) and 4 In. Through its 8 Se, In shares faces with 2 In, edges with 3 Mn, 4 In and 6 Zr, and corners with 4 Mn and 4 Zr. Through its 6 Se, Zr shares edges with 4 Mn, 6 In and 2 Zr, and corners with 4 In and 2 Zr (Zr–Se–Zr 142°).", "The formation energy is relative to antiferromagnetic δ-Mn (lower in r²SCAN than its usual form), tetragonal In, ω-Zr (lower in r²SCAN than its usual form) and trigonal Se.", "The MnSe in the mixture lies 40 meV per atom below its usual form, which is in space group Fm-3m (COD 1541251).", "The magnetic order is undecided, since the lowest states are too close to rank with confidence."]}, "run_times": {"relaxation_and_ground_state": ["The learned potential PET-OMat, first guess at the structure, which DFT may not use (12 atoms): 12 s on 4 vCPUs (AMD EPYC).", "r²SCAN single point (12 atoms, 48 k-points, spin-polarised): 28 s on 4 vCPUs (AMD EPYC).", "r²SCAN single point, 12 runs (spin-polarised, light settings): from 14 s (12 atoms, 192 k-points) to 62 s (48 atoms, 45 k-points) on 16 vCPUs (AMD EPYC), summing to 6.0 min.", "r²SCAN relaxation, 3 runs (spin-polarised): from 30 s (12 atoms, 144 k-points, 8 steps) to 93 s (24 atoms, 160 k-points, 5 steps) on 16 vCPUs (AMD EPYC), summing to 2.7 min.", "r²SCAN single point with band energies (24 atoms, 160 k-points, bands at 114 k-points, spin-polarised): 85 s on 16 vCPUs (AMD EPYC).", "Together these used 2.7 vCPU-hours."]}}